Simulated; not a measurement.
{"formula": "SnHPO4", "space_group": "P2_1/c", "property": "point defect", "of": {"defect": "F on O's site", "site": ["O", "4e", 0.4878, 0.0805, 0.7699]}, "method": {"name": "r²SCAN+rVV10 supercell at one k-point, searched from several starting structures in PBEsol, corrected for its size, and set against HSE06's band edges", "program": "VASP 6.6.1, with our DFT code for the band edges and the permittivity, and pydefect 0.10.1 for the correction"}, "notes": ["Charges from +3 to −1 were calculated, in a supercell of 112 atoms whose images lie 10.1 Å apart. There, at one mean-value k-point, away from Γ, VASP relaxed 18 defect structures with PBEsol, and then, with r²SCAN+rVV10, the best at each charge that the defect held. A relaxation stops, often at its first step in the second functional, once it is predicted to gain under 4 meV more in the first or 8 meV in the second, and that gain is counted. One that runs out of steps may have up to 50 meV left. The size correction (after Kumagai and Oba) uses a static permittivity of 10 to 44 by axis. Of three sites it is on the one that is lowest at a charge of +1, by 0.04 and 0.06 eV in PBEsol. Its other charges were started only there, and on another site its levels may differ. Of the four sites that O has, only three were calculated.", "The remaining notes are on the crystal's structure and ground state.", "The gap in r²SCAN+rVV10 is typically 20 to 30% too narrow, by our tests."], "caution": "Some of these results are doubtful; see the notes after them.", "structure": {"cell": {"a": 4.595, "b": 13.431, "c": 5.753, "beta": 98.37}, "sites": [["Sn", "4e", 0.0609, 0.1552, 0.119], ["H", "4e", 0.4118, 0.0131, 0.7093], ["P", "4e", 0.4184, 0.6506, 0.9251], ["O", "4e", 0.186, 0.7183, 0.7864], ["O", "4e", 0.3127, 0.2135, 0.4658], ["O", "4e", 0.3039, 0.59, 0.1151], ["O", "4e", 0.4878, 0.0805, 0.7699]], "relaxed_in": "r²SCAN+rVV10", "starting_structure": "a measured one from the Crystallography Open Database"}, "values": {"host_band_gap_eV": 4.45, "stable_charges": [1, -1], "transition_levels": [{"charges": "+1/-1", "above_valence_band_eV": 2.22, "below_conduction_band_eV": 2.23}], "formation_energy_with_fermi_level_at_valence_band_top_eV": {"+1": -1.29, "-1": 3.15}, "formation_energy_with_fermi_level_in_mid_gap_eV": 0.92, "growth_for_these_energies": {"chemical_potentials_from_elements_at_0_K_eV": {"F": -3.48, "O": -2.93}, "in_equilibrium_with": ["solid SnPO₄ (structure by analogy)", "solid SnPO₃F from the Materials Project"]}}, "ground_state": {"method": "r²SCAN+rVV10", "program": "our DFT code", "energy_above_hull_meV_per_atom": 0, "magnetic_order": "none"}, "notes_on_the_results": {"notes": ["Aligned by the mean electrostatic potential, HSE06's valence-band top lies 0.41 eV below r²SCAN+rVV10's, and its conduction-band bottom 0.34 eV above r²SCAN+rVV10's, whose gap is 3.70 eV with the supercell's settings. These values leave out spin–orbit coupling, which narrows the ground state's gap by 0.03 eV. Unless it is said below, a deep level stays put while those edges move, so its depth changes by that edge's shift.", "The level (+1/−1) takes more than one electron at once (negative U), and there the charge 0 lies 0.76 eV higher with its hole self-trapped (and its self-interaction taken out).", "At a charge of +1, it has 1 P at 1.62 Å and 1 H at 1.63 Å, where O had 1 H at 1.01 Å and 1 P at 1.57 Å. At a charge of −1, it has 2 H at 2.01 to 2.30 Å and 2 Sn at 2.16 to 2.28 Å, where O had 1 H at 1.01 Å, and lies 1.5 Å off the site, and one H atom has moved 0.9 Å off its site.", "By these energies the crystal can't form from H₂ and O₂ at 1000 K and 1 bar (−0.71 eV for H and −1.10 eV for O), so the growth that needs the least of those gases is taken, whether or not it is the best.", "These further numbers aren't settled. The distortion that traps the hole costs 2.12 eV, so that its light would peak at 0.88 eV.", "With the Fermi level at the valence-band top, the formation energy is 1.69 eV at a charge of 0. By these runs that charge is never stable.", "With the Fermi level less than 1.29 eV above the valence-band top, or less than 1.30 eV below the conduction-band bottom, its energy is below zero, so it would form until it had pushed the Fermi level back.", "Only the nearest neighbours are listed, so longer bonds may be left out. HSE06 often makes so wide a gap too narrow, by a few tenths of an eV or, in the widest, by over 2 eV, so levels may lie further from one edge or both than is given, and one just inside the true gap may be missed. The edges' error also passes into the formation energies of charged states, and of those with a shallow or localised carrier."], "on_the_method": {"known_error": "Twenty donors' levels were 0.15 eV from measured ones on average, but the seven deeper than 0.1 eV were 0.4 off and the worst 1.4; formation energies were 0.5 eV off for Schottky and Frenkel pairs, nearly all in halides, and a like calculation of neutral oxygen vacancies was 0.8 eV off."}}, "run_times": {"this_property": ["Our DFT code, r²SCAN single point (28 atoms, 30 k-points): 19 s on 4 vCPUs (AMD EPYC).", "Our DFT code, r²SCAN single point (28 atoms, 112 k-points): 16 s on 16 vCPUs (AMD EPYC).", "Our DFT code, r²SCAN single point with band energies, 2 runs (28 atoms, 30 k-points): 16 s (bands at 72 k-points) and 17 s (bands at 17 k-points) on 16 vCPUs.", "Our DFT code, HSE06 single point (28 atoms, 16 k-points): 72 s on 16 vCPUs (AMD EPYC).", "Our DFT code, r²SCAN single point with band energies (28 atoms, 72 k-points, bands at 4 k-points): 16 s on 16 vCPUs (AMD EPYC).", "Our DFT code, r²SCAN DFPT Γ-point phonons, permittivity and Born charges with their ground state (28 atoms, 30 k-points, further k-points of its own for the field's response): 73 s on 16 vCPUs (AMD EPYC).", "pydefect, finite-size charge corrections, 26 runs: 2 to 5 s each on 4 vCPUs (AMD EPYC), summing to 97 s.", "Its runs, timed or not, include those on the perfect crystal, and any on an element, but not those behind its hull of competing phases."]}}